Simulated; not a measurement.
{"formula": "La2ZnS4", "space_group": "P2_1/m", "property": "band gap", "method": {"name": "HSE06, without phonons or spin–orbit coupling, but for the values that name the coupling", "program": "dft", "known_error": "In our tests on 150 semiconductors to which it gave 1 to 4 eV, HSE06 missed the measured gap by 0.3 eV on average, and was up to about 1 eV too narrow in ionic ones."}, "notes": ["Coordinates of k are in the reciprocal axes of the conventional cell."], "caution": "The crystal's structure or ground state is in some doubt; see the notes after the results.", "values": {"band_gap_eV": 1.5, "gap_type": "indirect", "valence_top_at": "Γ", "conduction_bottom_at": "zone-boundary point k = (0.5, 0, 0)", "least_direct_gap_eV": 1.74, "least_direct_gap_at": "zone-boundary point k = (0.5, 0, 0)", "band_gap_with_spin_orbit_eV": 1.5}, "structure": {"cell": {"a": 6.579, "b": 6.622, "c": 8.023, "beta": 108.01}, "sites": [["La", "2e", 0.2214, 0.25, 0.0553], ["La", "2e", 0.2507, 0.25, 0.5633], ["Zn", "2e", 0.7575, 0.25, 0.1931], ["S", "2e", 0.5586, 0.25, 0.3823], ["S", "2e", 0.5623, 0.25, 0.9005], ["S", "4f", 0.0053, 0.5074, 0.257]], "relaxed_in": "r²SCAN", "starting_structure": "a calculated one from the Alexandria database"}, "ground_state": {"method": "r²SCAN", "program": "dft", "energy_above_hull_meV_per_atom": 83, "band_gap_eV": 1.09, "magnetic_order": "none"}, "notes_on_the_results": {"notes": ["Spin–orbit coupling doesn't change the gap in r²SCAN on this structure, and so is taken not to change HSE06's.", "The remaining notes are on the crystal's structure and ground state.", "Another structure of this formula, one built by analogy with a form of Y₂ZnS₄, in space group Pnma, lies 16 meV per atom below the crystal."]}, "run_times": {"this_property": ["HSE06 single point (14 atoms, 48 k-points): 28 s on 16 vCPUs (Intel Xeon).", "r²SCAN+SOC single point with band energies (14 atoms, 30 k-points, with a search for the band edges over many further k-points): 12 s on 16 vCPUs (AMD EPYC).", "Together these used 11 vCPU-minutes.", "Of these, the runs added for a study of the band edges with spin–orbit coupling (methods run: r²SCAN+SOC) used 3.2 vCPU-minutes.", "A calculation may also rest on runs that weren't added for it."]}}